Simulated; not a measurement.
{"about": "The threshold displacement energy is the least kinetic energy that one atom of a crystal has to be given for a defect to be left behind. It decides which ions and electrons damage the crystal in plasma etching, ion implantation and electron microscopy, and it depends strongly on the direction of the kick.", "case": "O, bonded to 2 Ga and 2 Zn, in InGaZnO4 (layered, Ga/Zn-ordered structure), kicked in one direction (about 3° off [0 1 0], 33° from pointing at a bonded neighbour)", "series": ["Displacing O, bonded to 2 Ga and 2 Zn, in InGaZnO4 (layered, Ga/Zn-ordered structure), as the kick's direction (indexed in axes of about 5.8, 3.3 and 8.6 Å) changes", "Displacing an atom Q, bonded to 2 X and 2 Z, in crystals AXZQ4 of the layered, Ga/Zn-ordered structure, with the kick's direction fixed (about 3° off [0 1 0], 33° from pointing at a bonded neighbour), as the crystal changes"], "method": "Born–Oppenheimer molecular dynamics in r²SCAN, in VASP (plane waves to 400 eV, the PAW files In_d_GW, Ga_d_GW, Zn_GW, O_GW_new, the Γ point alone, no spin, and Gaussian smearing of 0.1 eV), in a cell of 182 atoms at the lattice constants of r²SCAN. One atom of the relaxed crystal is given the kick, and our own velocity Verlet integrator moves the atoms on VASP's forces. Friction on the half of the atoms that lie farthest from the kick stands in for the rest of the crystal. A trajectory ends once every atom is back on a site of its own element, though not necessarily its first one, or once the damage has stopped changing. What is left is then relaxed, and counts as damage if an atom is still out of place and the cell lies over 0.5 eV above the perfect one. The kick is raised in strides of 20%, or more while no atom gets far, and the first stride that leaves damage is halved. Where an atom first went over 1.8 bonds and came back, at under two thirds of the threshold, the kicks 9.5% on either side are tried too. This ordered crystal stands in for the films in chips, which are mostly amorphous.", "limits": "The nuclei are classical and start at rest, with no thermal or zero-point motion, which would blur the threshold. The electrons stay in their lowest state without spin, so excited states and doping play no part. The cell as a whole is neutral, though a vacancy and an interstitial in it can take opposite charges. Damage counts as lasting if it's still there at the end, however small the barrier to its healing, so much of it may not survive at room temperature. A stronger kick doesn't always leave more damage, and a narrow window of damage can be missed between the kicks that were tried, or below them.", "tests_of_the_method": "The cell's size, the friction and the rules for ending a trajectory were tested without DFT, on 180 thresholds in eight classical models of Si, diamond, SiC, GaN, CdTe, quartz and MgO, against longer runs in cells of about 4,000 atoms with no friction, and with the damage relaxed in both. Of the thresholds for any damage, 60% were the same and 86% within 20%, but 8% differed by over a factor of 1.5, and those for a vacancy and an interstitial did about as well. In the same models a search in steps of 9.5% found a lower window of damage in a tenth of the cases, a median 30% lower. The PAW files' errors at short range are from two free atoms' energy in r²SCAN, in VASP at 400 eV, less that with all electrons, in PySCF. Of 24 relaxed vacancy–interstitial pairs that were drawn at random (in Al2O3, AlN, GaAs, Ge, MgO, Si3N4, SiC, SiGe, SiO2), and run for 0.5 ps at about 250 K, 24 lasted. ", "lab_check": "In oxides this method missed its check against measurements. It sets r²SCAN's least threshold for a vacancy and an interstitial, over 10 to 16 directions, against one study's least threshold for each atom, as measured by irradiation with electrons: Al in Al2O3, 16.4 against 18 eV (−9%, Radiation Effects 74, 181 (1983)); O in Al2O3, 21.6 against 76 eV (−72%, Radiation Effects 74, 181 (1983)); O in MgO, 19.7 against 49 eV (−60%, J. Chem. Phys. 90, 807 (1989)). Other measurements for O in Al2O3 run from 40 to 90 eV. The median error is 60%, against a pass mark of 25%. Of the 3 pairs whose measured values differ by a factor of 1.5 or more, 3 are in the right order, against a mark of 80%, and the error in their log ratios is 81% of those ratios' size, against a mark of 50%. That is 3 of the 6 atoms that were planned, and the rest were left out for their cost and their little use in chips. Our damage may be among any element and has to last only a picosecond or less, whereas a measurement is put down to one element, and sees only defects that last far longer. The cause of the miss isn't known. These lowest pairs were each run for 0.5 ps at about 280 K and at 890 K. That of O in Al2O3 healed in one of its two runs, but the next lowest, at 23.7 eV, lasted, as did the other two.", "crystal_in_r²SCAN": {"name": "InGaZnO4 (layered, Ga/Zn-ordered structure)", "axes_in_which_directions_are_indexed_Å": {"a": [5.763, 0.0, 0.001], "b": [0.0, 3.3, 0.0], "c": [0.002, 0.0, 8.599]}, "volume_per_atom_Å³": 11.68, "masses_Da": {"In": 114.82, "Ga": 69.72, "Zn": 65.38, "O": 16.0}, "shortest_distance_between_the_supercell's_images_Å": 13.2, "the_struck_atom's_bonds_Å": {"Ga": [1.88, 2.16], "Zn": [1.97, 1.98]}, "the_struck_atom's_Bader_charge": -1.29, "mean_Bader_charges": {"In": 1.94, "Ga": 1.92, "Zn": 1.32, "O": -1.29}}, "direction": {"name": "about 3° off [0 1 0], 33° from pointing at a bonded neighbour", "unit_vector": [-0.027, 0.999, -0.045], "atoms_near_its_line": [{"element": "Zn", "ahead_Å": 1.66, "aside_Å": 1.07}, {"element": "O", "ahead_Å": 3.29, "aside_Å": 0.17}, {"element": "Zn", "ahead_Å": 4.95, "aside_Å": 1.07}]}, "threshold_displacement_energy_in_r²SCAN": {"for_any_lasting_damage": {"eV": 16.4, "between_eV": [15.7, 17.2]}, "for_a_vacancy_and_an_interstitial": {"eV": 16.4, "between_eV": [15.7, 17.2]}, "about": "Each is the middle of the two kicks that it lies between. The second needs an empty site: one that is left over when as many sites as possible are each given an atom of their own, within 0.8 of their shortest bond, or 0.65 for an atom of another element that has a nearer site. The second is usually sought up to three times the first, or 153 eV. The first also counts switched bonds and swapped atoms, if they cost over 0.5 eV. Either counts damage among any of the crystal's elements, and not only the struck one."}, "kicks_tried_in_r²SCAN": [{"kick_eV": 11.9, "outcome": "no damage: the crystal healed", "farthest_move_of_the_struck_atom_Å": 2.15, "most_kinetic_energy_of_another_atom_eV": 1.7, "fs": 170, "steps": 69, "drift_in_energy_as_percent_of_the_kick": -2.6}, {"kick_eV": 14.3, "outcome": "no damage: the crystal healed", "farthest_move_of_the_struck_atom_Å": 2.41, "most_kinetic_energy_of_another_atom_eV": 2.0, "fs": 195, "steps": 76, "drift_in_energy_as_percent_of_the_kick": -2.8}, {"kick_eV": 15.7, "outcome": "no damage: the crystal healed", "farthest_move_of_the_struck_atom_Å": 2.55, "most_kinetic_energy_of_another_atom_eV": 2.1, "fs": 215, "steps": 80, "drift_in_energy_as_percent_of_the_kick": -2.7}, {"kick_eV": 17.2, "outcome": "damage (empty sites: 1 O; atoms between sites or sharing one: 2 O)", "farthest_move_of_the_struck_atom_Å": 3.85, "most_kinetic_energy_of_another_atom_eV": 2.2, "stored_energy_eV": 5.8, "fs": 652, "steps": 199, "drift_in_energy_as_percent_of_the_kick": -5.2}], "course_of_the_weakest_damaging_kick_in_r²SCAN": {"kick_eV": 17.2, "columns": ["fs", "the struck atom's distance from its site, Å", "its kinetic energy, eV", "the cell's potential energy, eV"], "rows": [[3.12, 0.44, 15.5, 1.68], [3.91, 0.55, 14.41, 2.75], [5.5, 0.75, 11.56, 5.49], [9.03, 1.1, 8.82, 6.85], [13.18, 1.44, 9.68, 4.73], [18.38, 1.86, 6.96, 7.02], [28.59, 2.47, 2.2, 11.61], [41.48, 2.75, 0.12, 11.07], [63.89, 2.7, 0.15, 12.36], [93.38, 2.88, 0.56, 12.52], [138.98, 3.08, 0.21, 12.41], [209.51, 3.37, 0.09, 11.23], [314.51, 3.84, 0.0, 9.57], [468.26, 3.73, 0.0, 9.05]], "highest_potential_energy": {"eV": 13.26, "as_percent_of_the_kick": 77, "fs": 115.0, "the_struck_atom's_distance_from_its_site_Å": 3.16}, "most_kinetic_energy_of_another_atom": {"element": "Zn", "eV": 2.25, "fs": 13.2}, "closest_approaches_Å": {"Ga–Ga": 2.9, "Ga–In": 3.26, "Ga–O": 1.69, "Ga–Zn": 2.42, "In–In": 3.14, "In–O": 1.99, "In–Zn": 3.03, "O–O": 1.33, "O–Zn": 1.39, "Zn–Zn": 2.51}, "error_of_the_PAW_files_for_two_free_atoms_that_close_as_percent_of_the_kick": {"Ga–O": 0.6, "In–O": 0.1, "O–O": 0.2, "O–Zn": 2.1}}, "what_it_leaves_in_r²SCAN": {"kick_eV": 17.2, "the_struck_atom_ends": "sharing a site of O with an atom of O, 3.7 Å from its start", "empty_sites": [{"element": "O", "from_the_struck_atom's_site_Å": 0.0}], "atoms_out_of_place": 2, "those_atoms": [{"atom": "the struck O (number 6)", "moved_Å": 3.74, "nearest_site": "O", "from_that_site_Å": 0.62, "from_the_nearest_empty_site_or_its_periodic_image_Å": 3.74, "shares_that_site_with_number": 24, "neighbours_Å": [["O", 1.46], ["Ga", 1.89], ["Zn", 2.04], ["Zn", 2.17]]}, {"atom": "another O (number 24)", "moved_Å": 0.91, "nearest_site": "O", "from_that_site_Å": 0.91, "from_the_nearest_empty_site_or_its_periodic_image_Å": 3.04, "shares_that_site_with_number": 6, "neighbours_Å": [["O", 1.46], ["Ga", 1.89], ["Zn", 2.34], ["In", 2.45]]}], "atoms_that_took_a_like_atom's_site": 0, "stored_energy_eV": 5.8, "stored_as_percent_of_the_kick": 34}, "energies_by_method": {"about": "Single points in VASP, without spin, on the r²SCAN structures from the kick of 17.2 eV, each less the perfect cell's energy in the same method. They show how far the methods agree on the energies behind the threshold, and aren't thresholds themselves.", "potential_energy_of_its_highest_frame": {"r²SCAN": {"eV": 13.26}, "PBEsol": {"eV": 11.62, "percent_over_r²SCAN": -12.3}, "RPBE": {"eV": 12.91, "percent_over_r²SCAN": -2.6}, "HSE06": {"eV": 13.44, "percent_over_r²SCAN": 1.4}, "with_other_settings": {"r²SCAN on four k-points": {"eV": 14.54, "percent_over_r²SCAN": 9.7}, "r²SCAN at 900 eV, with the PAW files In_d_GW, Ga_d_GW, Zn_sv_GW, O_h_GW": {"eV": 13.25, "percent_over_r²SCAN": 0.0}}, "the_methods_agree_on_its_sign": true}, "energy_stored_in_the_relaxed_damage": {"r²SCAN": {"eV": 5.8}, "PBEsol": {"eV": 5.18, "percent_over_r²SCAN": -10.7}, "RPBE": {"eV": 5.29, "percent_over_r²SCAN": -8.8}, "HSE06": {"eV": 5.93, "percent_over_r²SCAN": 2.2}, "with_other_settings": {"r²SCAN on four k-points": {"eV": 6.0, "percent_over_r²SCAN": 3.5}, "r²SCAN at 900 eV, with the PAW files In_d_GW, Ga_d_GW, Zn_sv_GW, O_h_GW": {"eV": 5.82, "percent_over_r²SCAN": 0.4}}, "the_methods_agree_on_its_sign": true}, "spin": "In r²SCAN, a start from parallel moments on the atoms around the damage finds no lower state with spin."}, "projectiles_from_r²SCAN's_threshold_for_any_damage": {"about": "The least energy with which each could hand a free atom of this element 16.4 eV, in one head-on collision. These aren't a real ion's thresholds: it loses energy on its way in and pushes on several atoms at once, but in a compound can hand on more by way of another element's atom.", "ions_eV": {"H": 73.5, "He": 25.6, "B": 17.0, "F": 16.5, "Ar": 20.1, "As": 28.3, "Xe": 42.3}, "electron_keV": 108.0}, "doubts": ["Some of these results are doubtful; see the notes after them."], "structures": {"about": "Lengths are in Å, positions are Cartesian, and atoms are counted from 0.", "primitive_cell": {"symbols": ["In", "In", "Ga", "Ga", "Zn", "Zn", "O", "O", "O", "O", "O", "O", "O", "O"], "cell": [[5.7629, 0.0, 0.0012], [0.0, 3.3002, 0.0], [-2.0026, 0.0, 8.5986]], "positions": [[1.8802, 1.6501, 4.2999], [4.7616, 0.0, 4.3005], [-0.0501, 1.6501, 7.3654], [3.8104, 1.6501, 1.2344], [2.8194, 0.0, 7.2937], [0.9409, 0.0, 1.3061], [1.958, 1.6501, 0.9223], [1.8024, 1.6501, 7.6775], [3.8109, 1.6501, 3.1772], [-0.0506, 1.6501, 5.4226], [4.7297, 0.0, 1.0303], [-0.9694, 0.0, 7.5695], [0.902, 0.0, 3.2909], [2.8583, 0.0, 5.3089]]}, "struck_atom_of_the_primitive_cell": 6, "supercell_in_primitive_vectors": [[-2, -1, -1], [1, -2, -1], [1, -3, 1]], "struck_atom_of_the_supercell": {"number": 6, "starts_at": [-1.802, -8.25, -7.673]}, "supercell_after_the_kick_of_17.2_eV": {"symbols": ["In", "In", "Ga", "Ga", "Zn", "Zn", "O", "O", "O", "O", "O", "O", "O", "O", "In", "In", "Ga", "Ga", "Zn", "Zn", "O", "O", "O", "O", "O", "O", "O", "O", "In", "In", "Ga", "Ga", "Zn", "Zn", "O", "O", "O", "O", "O", "O", "O", "O", "In", "In", "Ga", "Ga", "Zn", "Zn", "O", "O", "O", "O", "O", "O", "O", "O", "In", "In", "Ga", "Ga", "Zn", "Zn", "O", "O", "O", "O", "O", "O", "O", "O", "In", "In", "Ga", "Ga", "Zn", "Zn", "O", "O", "O", "O", "O", "O", "O", "O", "In", "In", "Ga", "Ga", "Zn", "Zn", "O", "O", "O", "O", "O", "O", "O", "O", "In", "In", "Ga", "Ga", "Zn", "Zn", "O", "O", "O", "O", "O", "O", "O", "O", "In", "In", "Ga", "Ga", "Zn", "Zn", "O", "O", "O", "O", "O", "O", "O", "O", "In", "In", "Ga", "Ga", "Zn", "Zn", "O", "O", "O", "O", "O", "O", "O", "O", "In", "In", "Ga", "Ga", "Zn", "Zn", "O", "O", "O", "O", "O", "O", "O", "O", "In", "In", "Ga", "Ga", "Zn", "Zn", "O", "O", "O", "O", "O", "O", "O", "O", "In", "In", "Ga", "Ga", "Zn", "Zn", "O", "O", "O", "O", "O", "O", "O", "O"], "cell": [[-9.5233, -3.3002, -8.601], [7.7656, -6.6004, -8.5974], [3.7603, -9.9006, 8.5998]], "positions": [[-1.9, -8.29, -4.14], [0.99, -9.96, -4.19], [-3.82, -8.24, -1.2], [-0.34, -8.51, -7.25], [-0.95, -9.93, -1.23], [-2.7, -9.73, -7.28], [1.25, -6.1, -7.79], [-1.95, -8.23, -0.95], [-0.08, -8.46, -5.26], [-3.84, -8.25, -3.15], [0.9, -9.95, -7.57], [-4.73, -9.9, -1.01], [-2.86, -9.9, -5.29], [-0.94, -10.0, -3.19], [-1.88, -4.97, -4.31], [0.99, -6.66, -4.44], [-3.83, -4.93, -1.22], [0.01, -4.74, -7.36], [-0.94, -6.57, -1.32], [-2.7, -6.76, -7.29], [-1.81, -5.0, -7.66], [-1.97, -4.94, -0.92], [0.05, -4.91, -5.45], [-3.81, -4.96, -3.17], [0.91, -7.15, -6.84], [-4.74, -6.59, -1.01], [-2.83, -6.66, -5.31], [-0.87, -6.58, -3.31], [3.88, -14.85, -4.28], [6.77, -16.5, -4.27], [1.93, -14.87, -1.25], [5.82, -14.84, -7.35], [4.82, -16.45, -1.31], [2.96, -16.48, -7.33], [3.98, -14.83, -7.68], [3.76, -14.77, -1.01], [5.82, -14.86, -5.42], [1.91, -14.9, -3.19], [6.73, -16.5, -7.59], [1.09, -16.59, -0.93], [2.92, -16.48, -5.34], [4.85, -16.52, -3.29], [3.88, -11.55, -4.31], [6.77, -13.19, -4.32], [1.94, -11.57, -1.21], [5.8, -11.54, -7.36], [4.82, -13.14, -1.33], [2.95, -13.17, -7.29], [3.94, -11.5, -7.66], [3.79, -11.5, -0.93], [5.81, -11.54, -5.43], [1.95, -11.6, -3.15], [6.72, -13.19, -7.56], [1.02, -13.23, -1.01], [2.89, -13.21, -5.3], [4.87, -13.19, -3.31], [1.89, -11.56, 4.29], [4.77, -13.21, 4.33], [-0.05, -11.56, 7.35], [3.81, -11.48, 1.24], [2.84, -13.2, 7.28], [0.92, -13.24, 1.32], [1.95, -11.58, 0.94], [1.81, -11.56, 7.66], [3.81, -11.54, 3.18], [-0.04, -11.57, 5.41], [4.75, -13.08, 1.01], [-1.0, -13.19, 7.55], [0.9, -13.22, 3.29], [2.86, -13.21, 5.3], [3.88, -8.26, -4.25], [6.76, -9.9, -4.29], [1.95, -8.24, -1.22], [5.83, -8.27, -7.39], [4.81, -9.87, -1.3], [2.86, -9.86, -7.26], [3.97, -8.27, -7.69], [3.81, -8.21, -0.92], [5.8, -8.27, -5.45], [1.95, -8.24, -3.16], [6.76, -9.91, -7.58], [1.05, -9.9, -1.02], [2.87, -9.9, -5.27], [4.86, -9.91, -3.29], [1.88, -8.24, 4.28], [4.76, -9.91, 4.3], [-0.04, -8.24, 7.36], [3.83, -8.2, 1.24], [2.82, -9.91, 7.28], [0.95, -9.9, 1.31], [1.97, -8.24, 0.94], [1.83, -8.24, 7.65], [3.81, -8.24, 3.17], [-0.04, -8.23, 5.41], [4.74, -9.85, 1.03], [-0.93, -9.9, 7.5], [0.9, -9.9, 3.29], [2.85, -9.9, 5.3], [3.89, -4.95, -4.23], [6.76, -6.62, -4.4], [1.96, -4.97, -1.26], [5.85, -4.93, -7.4], [4.87, -6.59, -1.28], [3.15, -6.59, -7.22], [4.01, -4.91, -7.71], [3.81, -4.95, -0.94], [5.81, -4.96, -5.46], [1.94, -4.99, -3.19], [6.73, -6.61, -7.57], [1.03, -6.6, -0.99], [2.99, -6.59, -5.27], [4.92, -6.61, -3.27], [1.88, -4.94, 4.29], [4.76, -6.6, 4.29], [-0.07, -4.94, 7.36], [3.85, -4.95, 1.23], [2.82, -6.57, 7.26], [0.94, -6.58, 1.28], [1.99, -4.95, 0.93], [1.79, -4.94, 7.66], [3.82, -4.95, 3.17], [-0.05, -4.94, 5.42], [4.81, -6.57, 1.03], [-0.97, -6.59, 7.56], [0.9, -6.59, 3.28], [2.86, -6.59, 5.29], [1.88, -1.64, 4.33], [4.77, -3.3, 4.28], [-0.05, -1.63, 7.38], [3.84, -1.68, 1.24], [2.82, -3.28, 7.28], [0.95, -3.33, 1.33], [1.99, -1.69, 0.92], [1.79, -1.64, 7.63], [3.82, -1.65, 3.18], [-0.07, -1.62, 5.43], [4.8, -3.32, 1.03], [-0.97, -3.28, 7.56], [0.9, -3.29, 3.31], [2.87, -3.3, 5.3], [1.91, 1.65, 4.2], [4.76, -0.01, 4.32], [-0.02, 1.66, 7.12], [3.8, 1.63, 1.22], [2.78, 0.05, 7.34], [0.95, -0.04, 1.27], [1.94, 1.64, 0.96], [1.71, 1.72, 7.79], [3.84, 1.65, 3.16], [-0.04, 1.65, 5.29], [4.73, -0.02, 1.04], [-0.9, 0.09, 7.64], [0.92, -0.03, 3.26], [2.84, 0.04, 5.32], [7.64, -11.56, 4.31], [10.51, -13.19, 4.19], [5.73, -11.58, 7.38], [9.57, -11.54, 1.2], [8.61, -13.22, 7.31], [6.72, -13.19, 1.32], [7.71, -11.53, 0.91], [7.59, -11.58, 7.68], [9.55, -11.55, 3.15], [5.72, -11.56, 5.44], [10.5, -13.18, 1.03], [4.81, -13.22, 7.55], [6.68, -13.22, 3.31], [8.66, -13.21, 5.32], [7.63, -8.27, 4.31], [10.51, -9.93, 4.3], [5.69, -8.27, 7.36], [9.55, -8.3, 1.26], [8.57, -9.91, 7.3], [6.71, -9.87, 1.31], [7.7, -8.22, 0.93], [7.53, -8.28, 7.71], [9.56, -8.29, 3.2], [5.69, -8.26, 5.43], [10.49, -9.91, 1.02], [4.79, -9.93, 7.59], [6.66, -9.91, 3.3], [8.61, -9.93, 5.32]]}}, "notes_on_the_results": {"doubts": ["At 17.2 eV the total energy drifted by -0.9 eV, or 5% of the kick.", "On four k-points, r²SCAN's highest potential energy after the kick of 17.2 eV moves by +1.3 eV (10%), so the thresholds may depend on the k-points and the cell's size. "]}, "run_times": ["r²SCAN relaxation of the crystal's own cell in VASP (14 atoms): 1,549 s on 16 vCPUs (Intel Xeon).", "r²SCAN relaxation in VASP (182 atoms): 1,929 s on 32 vCPUs (Intel Xeon).", "a leg of a r²SCAN trajectory in VASP, 12 runs (182 atoms): 3,856 to 7,485 s each on 32 vCPUs (AMD EPYC, Intel Xeon).", "r²SCAN relaxation after a trajectory, in VASP (182 atoms): 1,841 s on 32 vCPUs (AMD EPYC).", "single points in VASP (r²SCAN, PBEsol, RPBE), 3 runs (182 atoms): 721 to 899 s each on 32 vCPUs (AMD EPYC, Intel Xeon).", "single point in VASP (r²SCAN), 7 runs (182 atoms): 981 to 3,975 s each on 32 vCPUs (AMD EPYC, Intel Xeon).", "single points in VASP (r²SCAN, HSE06), 3 runs (182 atoms): 7,986 to 9,474 s each on 32 vCPUs (AMD EPYC, Intel Xeon).", "r²SCAN single point in VASP, with Bader's charges by critic2 (182 atoms): 679 s on 32 vCPUs (Intel Xeon)."]}